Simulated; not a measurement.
{"formula": "PbMgCr2O8", "space_group": "P-3m1", "property": "Bader charges", "method": {"name": "r²SCAN, with Bader's analysis of the density", "program": "our DFT code", "known_error": "In our tests on over 100 crystals, our DFT code's and VASP's mean charges of an element differed by 0.01 e in the median, and by about 0.3 e at most, in perchlorates, where our DFT code's match a calculation with all the electrons."}, "notes": ["Sites are numbered by element in the order of the structure's list, and are given only where an element's atoms differ by 0.05 e or more.", "A Bader charge is not an oxidation state: in a salt it's usually smaller, and in an alloy it also counts how the atoms share the space.", "Our own script averages the atoms' charges, and gives any maximum of the density on a bond between two like atoms of a non-metal or metalloid to those atoms.", "The values leave out spin–orbit coupling.", "The remaining notes are on the crystal's structure and ground state.", "In a chromate or an alkali metal's vanadate, the gap in r²SCAN can be too wide, as four were by 15 to 23% in our tests.", "With spin–orbit coupling a gap in r²SCAN is usually too narrow, so it needn't be nearer the real one than the gap without."], "values": {"mean_charges_e": {"Pb": 1.6, "Mg": 1.78, "Cr": 2.21, "O": -0.98}, "charges_of_unlike_sites_e": {"O1": -0.85, "O2": -1.02}, "mean_basin_volumes_Å3": {"Pb": 20.4, "Mg": 4.7, "Cr": 7.1, "O": 16.4}}, "structure": {"cell": {"a": 5.457, "c": 6.786}, "sites": [["Pb", "1a", 0, 0, 0], ["Mg", "1b", 0, 0, 0.5], ["Cr", "2d", "1/3", "2/3", 0.2308], ["O", "2d", "1/3", "2/3", 0.9932], ["O", "6i", 0.1676, 0.8324, 0.3063]], "relaxed_in": "r²SCAN", "starting_structure": "a calculated one from the Alexandria database"}, "ground_state": {"method": "r²SCAN", "program": "our DFT code", "energy_above_hull_meV_per_atom": 24, "magnetic_order": "none"}, "notes_on_the_results": {"notes": ["The basins leave out 3% of the cell, where the density is under 0.001 electrons per bohr³."]}, "run_times": {"this_property": ["Our DFT code, r²SCAN single point with Bader charges (12 atoms, 288 k-points): 24 s on 4 vCPUs (Intel Xeon)."]}}